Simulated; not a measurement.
{"material": "amorphous Zr₀.₆Al₀.₄O₁.₈ on monolayer MoS₂", "family": "amorphous insulators on monolayer channels", "design": {"channel": "MoS2", "host": "Zr", "guest": "Al", "share": 0.4, "nitrogen": 0}, "what": "band alignment of amorphous Zr₀.₆Al₀.₄O₁.₈ and monolayer MoS₂, as the mean of 16 stacks", "method": "A stack is periodic, with one perfect trigonal prismatic sheet of 12 formula units between the two faces of a film of the insulator. The film was melted and quenched alone by the learned potential PET-MAD, with every mass set to 25 u, and four hydrogens on each face, which extra anions balance (two H₂O in an oxide). Restraints kept it within 21 Å, the anions apart, and each hydrogen on an anion near its face. That potential, with D3's dispersion, laid the sheet on the film and set the stack's height. Then r²SCAN+rVV10 relaxed its atoms for up to about eight steps at Γ, and r²SCAN at one other k-point lined up the sheet and the film's middle by the potentials at their atoms. The insulator's edges are medians over 6 cells of the glass alone, which PET-MAD quenched and r²SCAN relaxed. They are from PBE0 with 1/ε∞ of exact exchange, in one snapshot of PET-MAD's zero-point and 300 K vibrations. The sheet is cut from the 2H crystal, as r²SCAN+rVV10 relaxes that. Its edges are the free sheet's in HSE06, each moved as spin–orbit coupling moves r²SCAN's. The code is our DFT code, but for the crystal, the spin–orbit shifts and the glass's ε∞, which are VASP's. The optical permittivity is from r²SCAN in VASP.", "check_against_measurements": {"summary": "This method failed its check, against 20 barriers for holes by photoemission on MoS₂ and WS₂ of one or more layers. A change of insulator was 1.31 eV off (root mean square), where 0.5 was allowed and predicting no change gives 1.28. The values were 1.0 eV off, and the worst, one each of TiO₂ and ZnO, 2.5 eV. Three changes of channel on silica were 0.95 eV off, against 0.57. Six conduction edges by internal photoemission were from 0.4 eV too low to 1.4 eV too high. These figures are from before hydrogen was tethered to the anions in the melt. The channel's gap, which the barrier for electrons subtracts, is unchecked, as are the density, the permittivity and the bonds.", "properties": {}}, "caveats": ["The barriers rest on the dipoles of the film's faces, which the potential and the assumed amount of hydrogen set, and the standard errors leave that out. The potential feels no long-range field, and nothing keeps a film unpolarised. So a stack's barriers are for the film's middle, between faces whose own can differ by 2 eV. An insulator that is grown on a sheet may meet it quite differently, and its screening of the sheet's gap isn't included.", "A stack has a gap if r²SCAN gives it over 0.3 eV at its one k-point. The others are averaged in, and the mean is unsound if they are the majority.", "By our own rule, a cell is partly crystallised if its cations' strongest Bragg peak is over half a perfect crystal's. Glassy ones have 0.15 to 0.4 of it, and some lie between.", "The hybrid's gaps of these glasses can miss those of real films by about 2 eV either way. Silica's is 9.9 eV against a measured 8.9 (Afanas'ev and Stesmans, 2000).", "The quick quench leaves defects in some films, such as molecules of water, or silicon with under four anions."], "against_photoemission": "This very pair wasn't compared. In the check's ZrO₂ on monolayer MoS₂, the barrier for holes is 1.51 eV below one group's measured value. In the check's ZrO₂ on multilayer MoS₂, the barrier for holes is 0.23 eV above one group's measured value. Those two groups' measurements conflict by about 1.7 eV, once the calculated change with thickness is allowed for. This design may miss by another amount.", "percent_of_stacks_with_a_gap": 100.0, "channel_gap_ev": 2.088, "values": {"electron_barrier_ev": 2.16, "hole_barrier_ev": 1.831, "insulator_gap_ev": 6.08, "density_g_cm3": 4.509, "optical_permittivity": 3.832}, "standard_errors_of_sampling": {"electron_barrier_ev": 0.096, "hole_barrier_ev": 0.069, "insulator_gap_ev": 0.079, "density_g_cm3": 0.056, "optical_permittivity": 0.043}, "standard_deviation_between_stacks_ev": 0.184, "with_the_glass_edges_from": {"r2scan": {"electron_barrier_ev": 1.498, "hole_barrier_ev": 0.749}, "hse06": {"electron_barrier_ev": 1.849, "hole_barrier_ev": 1.507}, "dielectric_dependent_pbe0_at_rest": {"electron_barrier_ev": 2.26, "hole_barrier_ev": 1.959}}, "partly_crystallised_but_counted_with_the_rest": {"stacks": "0 of 16", "cells_of_the_glass": "0 of 6"}, "estimate_for_four_sheets": {"how": "No such stack was calculated. Four free sheets' edges are placed by the potentials at their outermost sheet's atoms, in the monolayer's line-up. They are from a 6×6 k-mesh, which can widen the gap by about 0.1 eV.", "electron_barrier_ev": 2.168, "hole_barrier_ev": 2.371, "channel_gap_ev": 1.541}, "definitions": "The barrier for holes is the channel's valence edge less the insulator's, and that for electrons is the insulator's conduction edge less the channel's. By our own rule, the glass's valence edge passes over one filled level for every 20 anions, which in oxides usually puts it 0.2 to 0.7 eV under the highest, and with nitrogen can put it further. Its conduction edge passes over up to as many empty levels that are spread over fewer than ten atoms.", "run_times": ["r²SCAN and HSE06 on the channel in our DFT code, 2 runs (3 to 12 atoms): 8 to 30 s each on 16 vCPUs (AMD EPYC, Intel Xeon).", "melt, quench and vibrations of the glass with PET-MAD, 6 runs (112 atoms): 2,454 to 3,212 s each on 4 vCPUs (AMD EPYC).", "r²SCAN relaxation of the glass in our DFT code, 6 runs (112 atoms): 98 to 473 s each on 16 vCPUs (AMD EPYC, Intel Xeon).", "levels of the glass in our DFT code, once with HSE06 and twice with dielectric-dependent PBE0, 6 runs (112 atoms): 279 to 484 s each on 16 vCPUs (AMD EPYC, Intel Xeon).", "melt and quench of the film with PET-MAD, 16 runs (124 atoms): 737 to 2,290 s each on 4 vCPUs (AMD EPYC, Intel Xeon).", "relaxation of the sheet on the film with PET-MAD and D3, 16 runs (160 atoms): 459 to 663 s each on 4 vCPUs (AMD EPYC).", "r²SCAN+rVV10 relaxation of the stack in our DFT code, 16 runs (160 atoms): 52 to 189 s each on 16 vCPUs (AMD EPYC, Intel Xeon)."]}